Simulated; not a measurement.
{"formula": "Sc5MgIn3", "space_group": "P6_3/mcm", "property": "electric field gradients and quadrupole couplings", "method": {"name": "r²SCAN", "program": "dft", "known_error": "In our tests on 74 crystals, none a known magnet or with a U, 83 quadrupole couplings lay typically 10% from the measured ones, but small ones can be far off, and in four salts with nearly degenerate d orbitals Fe's Mössbauer splittings were mostly 1.6 to 3 times too large."}, "notes": ["The gradients are for atoms at rest. Vzz is the tensor's principal value of largest size. A coupling is the size of eQVzz/h, for the isotope's tabulated quadrupole moment Q (Stone, IAEA, INDC(NDS)-0833, 2021). A site's number counts its element's sites in the structure's order.", "Spin–orbit coupling is left out, which can move the gradients at and beside In. In our tests it moved some heavy elements' by next to nothing, and Bi's in Bi₂Se₃ by over half."], "caution": "Some of these results are doubtful; see the notes after them.", "structure": {"cell": {"a": 8.724, "c": 6.214}, "sites": [["Sc", "4d", "1/3", "2/3", 0], ["Sc", "6g", 0.317, 0, 0.25], ["Mg", "2b", 0, 0, 0], ["In", "6g", 0.6515, 0, 0.25]], "relaxed_in": "r²SCAN", "starting_structure": "a calculated one from the Open Quantum Materials Database"}, "values": {"sites": {"Sc1": {"Vzz_1e21_V_per_m2": -0.64, "asymmetry": 0.24, "isotope": "45Sc", "quadrupole_coupling_size_MHz": 3.39, "highest_NQR_line_MHz": 0.722}, "Sc2": {"Vzz_1e21_V_per_m2": -1.82, "asymmetry": 0.36, "isotope": "45Sc", "quadrupole_coupling_size_MHz": 9.69, "highest_NQR_line_MHz": 2.05}, "Mg": {"Vzz_1e21_V_per_m2": -0.51, "asymmetry": 0.14, "isotope": "25Mg", "quadrupole_coupling_size_MHz": 2.47, "highest_NQR_line_MHz": 0.737}, "In": {"Vzz_1e21_V_per_m2": -6.33, "asymmetry": 0.51, "Vzz_axis": "at right angles to c", "isotope": "115In", "quadrupole_coupling_size_MHz": 118, "highest_NQR_line_MHz": 19.3}}}, "ground_state": {"method": "r²SCAN", "program": "dft", "energy_above_hull_meV_per_atom": 0, "magnetic_order": "antiferromagnetic", "kind_of_order_is_decided_in_this_method": false}, "notes_on_the_results": {"notes": ["By Löwdin's projections, In's p orbital along the axis of Vzz holds 1.05 electrons, and the two across it 1.00 each on average. These counts move charge from anions to cations, so they compare only between sites with like neighbours, and to about 0.03 electron. In our tests an imbalance of under 0.2 electron followed the gradient poorly.", "At Sc1, Sc2 and Mg, a coarser mesh of k-points may change the gradient by up to a quarter, or by 0.04 × 10²¹ V/m² where it is small.", "The gradients are those of the magnetic state, whose order, uneven filling of the orbitals or slight distortion can give a site a gradient or an asymmetry that the structure's symmetry forbids. Where it makes a site's atoms differ, the largest is given. Vzz runs from −6.33 to −5.61 at In and from −1.82 to −1.54 at Sc2. An NQR line leaves out the hyperfine field of that order, which would split it.", "The remaining notes are on the crystal's structure and ground state.", "The magnetic order is undecided, since the lowest states are too close to rank with confidence. DFT often gives a metal weak moments that the real one lacks, so this one's may not be real.", "In its magnetic order, a distortion strains the crystal by up to 0.3% and shifts atoms by up to 0.02 Å, which is averaged out in the structure that is given."]}, "run_times": {"this_property": ["r²SCAN single point with electric field gradients, 2 runs (36 atoms, spin-polarised): 83 s (105 k-points) and 2.3 min (126 k-points) on 16 vCPUs (AMD EPYC).", "r²SCAN single point (36 atoms, 144 k-points, spin-polarised): 3.2 min on 16 vCPUs (Intel Xeon).", "Together these used 1.8 vCPU-hours."]}}